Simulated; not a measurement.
{"formula": "Ge3N4", "space_group": "P6_3/m", "property": "point defect", "of": {"defect": "S on N's site", "site": ["N", "6h", 0.3306, 0.3028, 0.25]}, "method": {"name": "HSE06 supercell at one k-point, with the atoms held where r²SCAN left them after a search in PBEsol, and corrected for its size", "program": "VASP 6.6.1, with our DFT code for the band gap and the permittivities, and pydefect 0.10.1 for the correction", "known_error": "Twenty donors' levels were 0.13 eV from measured ones on average, but the eight deeper than 0.1 eV were 0.3 off and the worst 1.2."}, "notes": ["Only the nearest neighbours are listed, so longer bonds may be left out.", "The remaining notes are on the crystal's structure and ground state.", "The gap in r²SCAN is typically 20 to 30% too narrow, by our tests."], "caution": "Some of these results are doubtful; see the notes after them.", "structure": {"cell": {"a": 8.044, "c": 3.08}, "sites": [["Ge", "6h", 0.1714, 0.4063, 0.25], ["N", "2c", "1/3", "2/3", 0.25], ["N", "6h", 0.3306, 0.3028, 0.25]], "relaxed_in": "r²SCAN", "starting_structure": "a calculated one from the Materials Project"}, "values": {"host_band_gap_eV": 3.7, "stable_charges": [1, 0], "further_charges_may_be_stable": true, "transition_levels": [{"charges": "+1/0", "above_valence_band_eV": null, "below_conduction_band_eV": null}]}, "ground_state": {"method": "r²SCAN", "program": "our DFT code", "energy_above_hull_meV_per_atom": 0, "magnetic_order": "none"}, "notes_on_the_results": {"notes": ["Charges from +1 to −1 were calculated, in a supercell of 84 atoms whose images lie 10.1 Å apart. There, at one mean-value k-point, away from Γ, VASP relaxed ten defect structures with PBEsol, and then, with r²SCAN, the best at each charge that the defect held. A relaxation stops, often at its first step in the second functional, once it is predicted to gain under 4 meV more in the first or 8 meV in the second, and that gain is counted. One that runs out of steps may have up to 50 meV left. The size correction (after Kumagai and Oba) uses a static permittivity of 9.2 to 9.4 by axis. Of two sites it is on the one that is lowest at a charge of +1, by 0.26 eV in PBEsol. Its other charges were started only there, and on another site its levels may differ.", "VASP then ran HSE06 on two of the defect's structures and on the perfect cell, with the atoms held. Those are the states that were stable in r²SCAN or might become so, and the hybrid hasn't tested any other charge. The valence-band top is the perfect cell's highest level, moved by r²SCAN's step from its k-point to the true top, and the gap of 3.7 eV is HSE06's by our DFT code.", "As the Fermi level rises through the gap, the defect's charge goes from +1 to 0. (+1/0) isn't settled: at a charge of 0, the study in r²SCAN, with self-interaction taken out, traps its electron, and the hybrid binds it less than that study does, and by under 0.6 eV if at all, on a structure from that study. It isn't known whether the defect can turn negative.", "Counting from the valence-band top, the study from r²SCAN's energies, in the same gap, has (+1/0) at 3.32 eV. That study's energy at a charge of 0 isn't plain r²SCAN's, whose self-interaction tends to spread a carrier. The trapped electron's energy is taken from its orbital, as calculated in the same structure without that carrier.", "At a charge of +1, it has 3 Ge at 2.18 to 2.43 Å, where N had 3 Ge at 1.84 Å, and lies 0.6 Å off the site, and one Ge atom has moved 0.8 Å away from the defect's site.", "With self-interaction taken out, the study in r²SCAN traps an electron 0.38 eV from the conduction-band bottom, at a charge of 0. Methods can differ by half an eV or more on such a carrier, even on one structure.", "These further numbers aren't settled. A state at a charge of 0 isn't counted, since a carrier is bound less than in r²SCAN with its self-interaction taken out. If it is counted, then by HSE06's own states, at +1 and 0, (+1/0) lies 0.06 eV inside the conduction band.", "No starting structure put a second electron into the first one's distortion, so a state with two may lie lower than any here, which would deepen its level or add one.", "HSE06 often makes so wide a gap too narrow, by a few tenths of an eV or, in the widest, by over 2 eV, so levels may lie further from one edge or both than is given, and one just inside the true gap may be missed."]}, "run_times": {"this_property": ["Our DFT code, r²SCAN single point (14 atoms, 72 k-points): 7 s on 4 vCPUs (AMD EPYC).", "Our DFT code, HSE06 single point (14 atoms, 72 k-points): 19 s on 16 vCPUs (AMD EPYC).", "Our DFT code, r²SCAN single point with band energies (14 atoms, 160 k-points, bands at 4 k-points): 11 s on 4 vCPUs (AMD EPYC).", "Our DFT code, r²SCAN DFPT Γ-point phonons, permittivity and Born charges with their ground state (14 atoms, 144 k-points, further k-points of its own for the field's response): 40 s on 16 vCPUs (AMD EPYC).", "pydefect, finite-size charge corrections, 13 runs: 2 to 3 s each on 4 vCPUs (AMD EPYC), summing to 30 s.", "Its runs, timed or not, include those on the perfect crystal, and the semilocal search for the defect's structures."]}}